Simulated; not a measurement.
{"formula": "Na3Sr(CO3)(PO4)", "space_group": "P2_1", "property": "orbital make-up of the electronic states", "method": {"name": "r²SCAN, with Löwdin's projections of the states", "program": "our DFT code", "known_error": "In our tests on 61 crystals, our DFT code and VASP agreed within 0.05 eV on a centre and 1 point on a share nine times in ten, but another choice of orbitals often changes a share by 10 to 60% of itself, and typically moves a centre by 0.1 eV, or by 0.3 for an early metal's d and 0.7 for a metal's p."}, "notes": ["Our DFT code projects the states on free atoms' orbitals, made orthogonal by Löwdin's method, and our own script averages over energy, so counts and shares are approximate.", "A shell's centre is the mean energy of the middle 80% of its filled states, over all its element's atoms, and its marks are the means around their 10% and 90% points. Its count includes its share of the bonds, so a formally empty shell has one too.", "What a shell has below the lowest energy that is counted, as in the 2s bands of N, O and F, is left out, so its count can be short.", "Energies are from the valence-band top, and states are counted down to −12 eV. A shell may have gaps between its marks, so its centre is a mean and needn't be a level. Weight in a distant band can pull a mark far out, and the centre too.", "The shares of the highest filled and the lowest empty state are means over any states that are degenerate with them. Those within 0.3 eV can differ, since a flatter band nearby can outweigh that state.", "The empty d shell of Sr is projected on for the shares, and not for the counts.", "The d shell of Sr is wide enough to take in part of the neighbours' states, so its weight in the filled states can be too high.", "The remaining notes are on the crystal's structure and ground state.", "The gap in r²SCAN is typically 20 to 30% too narrow, by our tests."], "caution": "Some of these results are doubtful; see the notes after them.", "structure": {"cell": {"a": 5.28, "b": 6.864, "c": 9.096, "beta": 91.31}, "sites": [["Na", "2a", 0.0142, 0, 0.337], ["Na", "2a", 0.0223, 0.3264, 0.0261], ["Na", "2a", 0.4892, 0.2724, 0.4688], ["Sr", "2a", 0.4704, 0.5969, 0.1803], ["C", "2a", 0.0227, 0.071, 0.6527], ["P", "2a", 0.4909, 0.5555, 0.8256], ["O", "2a", 0.0259, 0.1135, 0.7923], ["O", "2a", 0.187, 0.5735, 0.421], ["O", "2a", 0.2313, 0.0297, 0.5892], ["O", "2a", 0.357, 0.9438, 0.0544], ["O", "2a", 0.2223, 0.5892, 0.8832], ["O", "2a", 0.4734, 0.4264, 0.6871], ["O", "2a", 0.3677, 0.2452, 0.2134]], "relaxed_in": "r²SCAN", "starting_structure": "a calculated one from the Materials Project"}, "values": {"filled_shells": {"C 2p": {"electrons_per_atom": 1.4, "centre_eV": -5.74, "lower_mark_eV": -6.0, "upper_mark_eV": -5.5}, "P 3p": {"electrons_per_atom": 1.1, "centre_eV": -4.54, "lower_mark_eV": -4.7, "upper_mark_eV": -3.3}, "O 2p": {"electrons_per_atom": 5.0, "centre_eV": -2.45, "lower_mark_eV": -6.1, "upper_mark_eV": -0.3}}, "shares_within_0.3_eV_of_the_valence_band_top_percent": {"O 2p": 98, "Sr 4d": 1, "the rest": 1}, "shares_within_0.3_eV_of_the_conduction_band_bottom_percent": {"O 2p": 2, "Sr 4d": 1, "the rest": 96}, "shares_of_the_highest_filled_state_percent": {"O 2p": 99, "Sr 4d": 1, "the rest": 1}, "shares_of_the_lowest_empty_state_percent": {"O 2p": 1, "the rest": 99}}, "ground_state": {"method": "r²SCAN", "program": "our DFT code", "energy_above_hull_meV_per_atom": 10, "magnetic_order": "none"}, "notes_on_the_results": {"notes": ["The rest of the states lies in shells that aren't named, such as most elements' outer s, or in no orbital, as between the atoms. At the conduction-band bottom it is so large that the named shells are a poor description. Most metals' empty p shells aren't projected on, so their neighbours' counts and shares take in part of that weight.", "The remaining notes are on the crystal's structure and ground state.", "The crystal's relaxation moved far from the starting structure.", "Learned potentials relaxed some other structures of this formula and put them higher, and DFT didn't calculate them, so one may still be lower."]}, "run_times": {"this_property": ["Our DFT code, r²SCAN single point with density of states, 2 runs (26 atoms, 60 k-points, 528-point k-mesh for the density of states): 88 s each on 16 vCPUs (AMD EPYC).", "Of these, the runs added for the analysis of the shells (methods run: r²SCAN) used 23 vCPU-minutes.", "Of these, the runs added for the analysis of the band edges (methods run: r²SCAN) used 23 vCPU-minutes.", "A calculation may also rest on runs that weren't added for it."]}}